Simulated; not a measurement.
{"molecule": "InHBr", "what": "The cross section and rate for the ionisation of bromohydridoindium by electrons, with its polarisability, in the gas", "formula": "HBrIn", "about": "Each species is calculated as one molecule in vacuum, in its lowest form found. Molecules are chosen to fill series, and some have never been made.", "series": ["The ions of MHBr, in the gas", "The ions of InBrX, in the gas", "The ions of InHX, in the gas", "The ions of InHₙBr, in the gas", "The ions of InH₂₋ₙBrₙ, in the gas", "The ions of InHBrₙ, in the gas"], "method": {"structure": "The lowest form found of the neutral, a doublet, from starts that the learned potential OrbMol-v2 proposed. It was relaxed in ωB97X-D3(BJ), in PySCF.", "cross_section": "The binary-encounter-Bethe (BEB) model of Kim and Rudd (Phys. Rev. A 50, 3954), a formula with no fitted constant, on the binding and kinetic energies of Hartree–Fock orbitals from PySCF 2.15.1. Those are in def2-TZVP. The level with the largest share (98%) of the orbital that ωB97X-D3(BJ)'s ion lacks is moved to ωB97M-V's vertical ionisation energy, as is any that lies above that, and the others keep Hartree–Fock's energies, which are often too deep. The rates depend strongly on those levels, so they're rougher than the peak. It's the total over all the ions that a collision gives, but leaves out excitation followed by autoionisation. Orbitals of like energies are listed together. Atoms beyond Ne have that basis uncontracted, and SBKJC core potentials, after Huo and Kim (Chem. Phys. Lett. 319, 576). Ionisation from those cores is left out.", "on_G₀W₀'s_levels": "The same sum, on ωB97X-D3(BJ)'s orbitals in that basis, with their binding energies from PySCF's G₀W₀ (density-fitted, by analytic continuation), and with no level moved. Each estimates a band of the photoelectron spectrum, without spin–orbit coupling, though beyond about 20 eV a real band often breaks up into satellites. Levels that DFT puts deeper than 40 eV only keep DFT's energies, and are marked so. A level's make-up is Löwdin's, in the free atoms' orbitals. Each spin has levels of its own, which only roughly stand for the ion's multiplets.", "dipole_and_polarisability": "ωB97M-V without its VV10 term, in PySCF, with all electrons in x2c-TZVPPall and diffuse functions. The polarisability is the electronic part alone, from the dipole in small static fields."}, "checks_against_measurements": ["On 13 measured peak cross sections of main-group molecules (etchants, CO2 and halides of Si, Ga, Ge and Sn), BEB on Hartree–Fock's levels is off by a mean of 1.54 Å² (20.6%), and it misses the limits that were set beforehand (20% in values, 50% in their differences, and 85% of those with the right sign). Its mean signed error is -9.8%, and its largest is 3.71 Å². Its differences between related molecules are 38% off, and 10 of the 11 that are clearly not zero have the right sign. On those 13, BEB on G₀W₀'s levels is off by 22.7%, and misses the limits too. On 7 more (alcohols, oxides of nitrogen and C2H2), which are too few to judge, the two are off by 12.5% and 20.6%, or 16.1% and 19.5% with a rough value for SiMe4.", "The rates, and the cross sections away from the peak, aren't checked.", "On 240 measured photoelectron bands up to 20 eV, of 50 small closed-shell molecules with no metal (matched in order), G₀W₀ is off by a mean of 0.24 eV (1.6%) and at most 1.0 eV, which passes the limit of 3% that was set beforehand. On 58 measured first bands of closed shells, many with heavy atoms, G₀W₀ is off by a mean of 0.15 eV (1.3%) and at most 0.5 eV, which passes the limit of 3% that was set beforehand. Radicals' aren't checked.", "On 16 measured polarisabilities (of hydrides, halides, three metallocenes and OsO4), ωB97M-V is off by a mean of 0.31 Å³ (3.6%), which passes the limit of 6% that was set beforehand, as do its trends. It had no case like this one, so this counts as unchecked."], "vertical_ionisation_energy_eV": {"ωB97M-V": 8.24, "PBE0-D3(BJ)": 8.25, "r²SCAN-D4": 8.32, "B2GP-PLYP-D3(BJ)": 8.24, "CCSD(T)": 8.19}, "Hartree–Fock_orbitals_[binding_eV,kinetic_eV,electrons]": [[8.5, 18.0, 1, "moved to the ionisation energy"], [10.9, 18.1, 2], [11.1, 17.9, 3], [12.2, 19.0, 1], [14.0, 16.7, 1], [15.2, 16.6, 1], [26.8, 32.5, 2], [28.8, 122.1, 8], [29.2, 105.0, 2], [98.3, 89.6, 6], [145.5, 59.7, 2]], "BEB_cross_section_Å²": {"10 eV": 0.26, "12 eV": 0.885, "15 eV": 2.43, "20 eV": 4.63, "30 eV": 6.96, "50 eV": 8.63, "70 eV": 8.75, "100 eV": 8.26, "200 eV": 6.42, "500 eV": 3.79, "1000 eV": 2.32}, "its_peak": {"eV": 62, "Å²": 8.79}, "BEB_rate_coefficient_for_Maxwellian_electrons_m³_per_s": {"kT = 2 eV": {"value": 4.8e-16, "with_the_methods'_highest_and_lowest_ionisation_energies": [4.6e-16, 4.9e-16]}, "kT = 3 eV": {"value": 3.2e-15, "with_the_methods'_highest_and_lowest_ionisation_energies": [3.2e-15, 3.2e-15]}, "kT = 5 eV": {"value": 1.7e-14, "with_the_methods'_highest_and_lowest_ionisation_energies": [1.7e-14, 1.8e-14]}, "kT = 10 eV": {"value": 7.5e-14, "with_the_methods'_highest_and_lowest_ionisation_energies": [7.5e-14, 7.6e-14]}}, "on_G₀W₀'s_levels": {"G₀W₀_levels_[binding_eV,kinetic_eV,electrons,make-up]": [[8.3, 19.5, 1, "31% In 5p, 29% In 5s"], [10.5, 18.1, 4, "92% Br 4p"], [10.8, 19.3, 1, "58% Br 4p, 21% H 1s"], [11.6, 19.7, 1, "56% Br 4p, 25% H 1s"], [13.7, 17.6, 1, "46% In 5s, 25% Br 4p"], [14.4, 17.6, 1, "50% In 5s, 26% H 1s"], [23.3, 61.1, 2, "52% Br 4s, 40% In 4d"], [25.1, 74.9, 2, "60% In 4d, 36% Br 4s"], [25.3, 120.6, 8, "99% In 4d"], [85.9, 89.9, 6, "100% In 4p", "DFT's"], [129.0, 60.5, 2, "100% In 4s", "DFT's"]], "BEB_cross_section_Å²": {"10 eV": 0.23, "12 eV": 1.09, "15 eV": 2.77, "20 eV": 5.05, "30 eV": 7.6, "50 eV": 9.36, "70 eV": 9.47, "100 eV": 8.94, "200 eV": 6.96, "500 eV": 4.12, "1000 eV": 2.52}, "its_peak": {"eV": 62, "Å²": 9.51}, "BEB_rate_coefficient_for_Maxwellian_electrons_m³_per_s": {"kT = 2 eV": 5.3e-16, "kT = 3 eV": 3.6e-15, "kT = 5 eV": 1.9e-14, "kT = 10 eV": 8.2e-14}, "agreement": "Its first level, at 8.34 eV, is 1% above ωB97M-V's vertical ionisation energy without its spin–orbit shift. Its peak is 8% above that on Hartree–Fock's levels, and its rate at kT = 3 eV is 12% above theirs."}, "in_ωB97M-V": {"dipole_moment_D": 2.63, "mean_polarisability_Å³": 10.1}, "atoms_in_ωB97X-D3(BJ)_Å": "In 0.000 0.000 0.000; H -1.642 -0.467 0.423; Br 1.219 -1.552 -1.505", "run_times": ["ωB97X-D3(BJ) relaxations of a neutral species, with its vibrations, and its single points in four functionals and with spin–orbit coupling, and its ions at that structure, its Hartree–Fock orbitals and its dipole in small fields, in PySCF (3 atoms): 151 s on 4 vCPUs (AMD EPYC).", "ωB97X-D3(BJ) single points of a neutral and its cation, with the neutral's Hartree–Fock orbitals and G0W0 levels, in PySCF (3 atoms): 23 s on 4 vCPUs (AMD EPYC)."]}